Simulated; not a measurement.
{"formula": "UNpNiOs", "space_group": "F-43m", "property": "orbital make-up of the electronic states", "method": {"name": "r²SCAN, with Löwdin's projections of the states", "program": "our DFT code", "known_error": "In our tests on 61 crystals, our DFT code and VASP agreed within 0.05 eV on a centre and 1 point on a share nine times in ten, but another choice of orbitals often changes a share by 10 to 60% of itself, and typically moves a centre by 0.1 eV, or by 0.3 for an early metal's d and 0.7 for a metal's p."}, "notes": ["Our DFT code projects the states on free atoms' orbitals, made orthogonal by Löwdin's method, and our own script averages over energy, so counts and shares are approximate.", "A shell's centre is the mean energy of the middle 80% of its filled states, over all its element's atoms, and its marks are the means around their 10% and 90% points. Its count includes its share of the bonds, so a formally empty shell has one too.", "Energies are from the Fermi level, and states are counted down to −12 eV, or −17 for U 6d and Np 6d. A shell may have gaps between its marks, so its centre is a mean and needn't be a level. Weight in a distant band can pull a mark far out, and the centre too.", "In reality the 5f states of U and Np are much changed by spin–orbit coupling and by correlation, which are left out, so their figures are only a rough guide.", "Densities of states are of both spins, and are converged to about 5%, except beside narrow peaks and in dips. Those at the Fermi level are averaged over about 0.1 eV, so beside a steep edge they take in its tail.", "The rest of the states lies in shells that aren't named, such as most elements' outer s, or in no orbital, as between the atoms. Most metals' empty p shells aren't projected on, so their neighbours' counts and shares take in part of that weight.", "The d shells of U and Np are wide enough to take in part of the neighbours' states, so their weight in the filled states and at the Fermi level can be too high.", "These states are calculated without spin–orbit coupling, which would split Os 5d.", "The remaining notes are on the crystal's structure and ground state.", "A partly filled 5f shell has several states in r²SCAN, and a calculation can end in one that is up to 0.1 eV per atom above the lowest, with another gap and another ranking of the magnetic orders. In our tests, r²SCAN's volumes for metals with moments on uranium, plutonium or americium ran from 6% too small to 15% too large.", "The ground state's moments on uranium and neptunium are the spins alone, without the orbital moments that spin–orbit coupling brings. The real moments on uranium and neptunium, and their order, may be quite different, and in many such metals they vanish.", "DFT can miss strong correlation in the 5f bands of uranium and neptunium, so the real states at the Fermi level may be quite different.", "r²SCAN can give a metal moments that are too large, or that the real one lacks, and can choose the wrong order."], "values": {"filled_shells": {"U 6d": {"electrons_per_atom": 3.1, "centre_eV": -2.83, "lower_mark_eV": -4.9, "upper_mark_eV": -0.7}, "U 5f": {"electrons_per_atom": 3.0, "centre_eV": -1.33, "lower_mark_eV": -3.4, "upper_mark_eV": -0.3}, "Np 6d": {"electrons_per_atom": 2.8, "centre_eV": -2.92, "lower_mark_eV": -5.0, "upper_mark_eV": -0.8}, "Np 5f": {"electrons_per_atom": 4.2, "centre_eV": -1.02, "lower_mark_eV": -2.8, "upper_mark_eV": -0.2}, "Ni 3d": {"electrons_per_atom": 8.7, "centre_eV": -1.89, "lower_mark_eV": -3.4, "upper_mark_eV": -0.7}, "Os 5d": {"electrons_per_atom": 6.7, "centre_eV": -2.68, "lower_mark_eV": -4.4, "upper_mark_eV": -0.8}}, "states_at_the_fermi_level_per_eV_per_atom": 0.66, "mean_states_per_eV_per_atom_in_ranges_from_the_fermi_level": {"−1.5 to 0 eV": 1.94, "−0.3 to 0 eV": 1.18, "0 to 0.3 eV": 0.52, "0 to 1.5 eV": 1.79}, "shares_at_the_fermi_level_percent": {"Np 5f": 39, "U 5f": 26, "Os 5d": 11, "Ni 3d": 8, "U 6d": 6, "Np 6d": 4, "the rest": 6}, "states_at_the_fermi_level_per_eV_per_atom_of_its_element": {"U 6d": 0.17, "U 5f": 0.68, "Np 6d": 0.11, "Np 5f": 1.04, "Ni 3d": 0.21, "Os 5d": 0.3}}, "structure": {"cell": {"a": 6.366}, "sites": [["U", "4a", 0, 0, 0], ["Np", "4c", 0.25, 0.25, 0.25], ["Ni", "4b", 0.5, 0.5, 0.5], ["Os", "4d", 0.75, 0.75, 0.75]], "relaxed_in": "r²SCAN", "starting_structure": "a calculated one from the Open Quantum Materials Database"}, "ground_state": {"method": "r²SCAN", "program": "our DFT code", "energy_above_hull_meV_per_atom": 0, "magnetic_order": "antiferromagnetic"}, "notes_on_the_results": {"notes": ["Within 1.5 eV of the Fermi level the density of states, per eV and atom and averaged over about 0.1 eV, is highest (2.80) at +1.40 eV. Within 1.5 eV of the Fermi level it is lowest (0.50) at +0.15 eV."]}, "run_times": {"this_property": ["Our DFT code, r²SCAN single point with density of states (8 atoms, 9×9×9 k-mesh, 17×17×17 k-mesh for the density of states, spin-polarised): 40 s on 16 vCPUs (AMD EPYC)."]}}